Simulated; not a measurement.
{"formula": "Na2MgIrO4", "space_group": "P2/m", "property": "Bader charges", "method": {"name": "r²SCAN, with Bader's analysis of the density", "program": "our DFT code", "known_error": "In our tests on over 100 crystals, our DFT code's and VASP's mean charges of an element differed by 0.01 e in the median, and by about 0.3 e at most, in perchlorates, where our DFT code's match a calculation with all the electrons."}, "notes": ["Sites are numbered by element in the order of the structure's list, and are given only where an element's atoms differ by 0.05 e or more.", "A Bader charge is not an oxidation state: in a salt it's usually smaller, and in an alloy it also counts how the atoms share the space.", "Our own script averages the atoms' charges, and gives any maximum of the density on a bond between two like atoms of a non-metal or metalloid to those atoms.", "Electrons between the atoms, as in an electride, count as an atom's unless the density has a maximum there.", "The values leave out spin–orbit coupling.", "The remaining notes are on the crystal's structure and ground state.", "Without a U, r²SCAN can turn an insulating oxide or halide with moments into a metal.", "The magnetic orders were compared without spin–orbit coupling, which is strong on Ir, and can change which is lowest.", "r²SCAN can give a metal moments that are too large, or that the real one lacks, and can choose the wrong order."], "caution": "The crystal's structure or ground state is in some doubt; see the notes after the results.", "structure": {"cell": {"a": 5.238, "b": 3.135, "c": 5.539, "beta": 109.01}, "sites": [["Na", "1a", 0, 0, 0], ["Na", "1e", 0.5, 0.5, 0], ["Mg", "1f", 0, 0.5, 0.5], ["Ir", "1g", 0.5, 0, 0.5], ["O", "2m", 0.242, 0, 0.704], ["O", "2n", 0.2786, 0.5, 0.3006]], "relaxed_in": "r²SCAN", "starting_structure": "a calculated one from the Alexandria database"}, "values": {"mean_charges_e": {"Na": 0.87, "Mg": 1.75, "Ir": 1.63, "O": -1.28}, "charges_of_unlike_sites_e": {"O1": -1.36, "O2": -1.19}, "mean_basin_volumes_Å3": {"Na": 7.6, "Mg": 4.6, "Ir": 12.8, "O": 13.4}}, "ground_state": {"method": "r²SCAN", "program": "our DFT code", "energy_above_hull_meV_per_atom": 6, "magnetic_order": "ferromagnetic", "kind_of_order_is_decided_in_this_method": false}, "notes_on_the_results": {"notes": ["The remaining notes are on the crystal's structure and ground state.", "The magnetic order is undecided, since the lowest states are too close to rank with confidence.", "Spin–orbit coupling takes the ground state's density of states at the Fermi level from 0.29 to 0.05 per eV per atom."]}, "run_times": {"this_property": ["Our DFT code, r²SCAN single point with Bader charges (8 atoms, 1,024 k-points, spin-polarised): 36 s on 16 vCPUs (Intel Xeon)."]}}